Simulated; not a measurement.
{"formula": "Ca2LaSnN", "space_group": "P4/mmm", "property": "Bader charges", "method": {"name": "r²SCAN, with Bader's analysis of the density", "program": "our DFT code", "known_error": "In our tests on over 100 crystals, our DFT code's and VASP's mean charges of an element differed by 0.01 e in the median, and by about 0.3 e at most, in perchlorates, where our DFT code's match a calculation with all the electrons."}, "notes": ["A Bader charge is not an oxidation state: in a salt it's usually smaller, and in an alloy it also counts how the atoms share the space.", "Our own script averages the atoms' charges, and gives any maximum of the density on a bond between two like atoms of a non-metal or metalloid to those atoms.", "Electrons between the atoms, as in an electride, count as an atom's unless the density has a maximum there.", "The values leave out spin–orbit coupling."], "caution": "The crystal's structure or ground state is in some doubt; see the notes after the results.", "structure": {"cell": {"a": 4.922, "c": 5.059}, "sites": [["Ca", "2e", 0, 0.5, 0.5], ["La", "1a", 0, 0, 0], ["Sn", "1c", 0.5, 0.5, 0], ["N", "1b", 0, 0, 0.5]], "relaxed_in": "r²SCAN", "starting_structure": "a calculated one from the Open Quantum Materials Database"}, "values": {"mean_charges_e": {"Ca": 1.37, "La": 1.5, "Sn": -2.27, "N": -1.96}, "mean_basin_volumes_Å3": {"Ca": 14.6, "La": 23.8, "Sn": 51.2, "N": 18.4}}, "ground_state": {"method": "r²SCAN", "program": "our DFT code", "energy_above_hull_meV_per_atom": 0, "magnetic_order": "none"}, "notes_on_the_results": {"notes": ["The remaining notes are on the crystal's structure and ground state.", "The ground state's bands, in r²SCAN, touch or overlap only slightly, and that functional can close a real gap."]}, "run_times": {"this_property": ["Our DFT code, r²SCAN single point with Bader charges (5 atoms, 686 k-points): 15 s on 4 vCPUs (AMD EPYC)."]}}